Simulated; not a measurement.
{"formula": "La2Pt3Zn2", "space_group": "Cmcm", "property": "electric field gradients and quadrupole couplings", "method": {"name": "r²SCAN", "program": "dft", "known_error": "These runs use's own PAW data, which differ from the ground state's."}, "notes": ["The gradients are for atoms at rest. Vzz is the tensor's principal value of largest size. A coupling is the size of eQVzz/h, for the isotope's tabulated quadrupole moment Q (Stone, IAEA, INDC(NDS)-0833, 2021). A site's number counts its element's sites in the structure's order.", "Spin–orbit coupling is left out, which can move the gradients at and beside Pt. In our tests it moved some heavy elements' by next to nothing, and Bi's in Bi₂Se₃ by over half."], "caution": "Some of these results are doubtful; see the notes after them.", "structure": {"cell": {"a": 4.13, "b": 19.007, "c": 7.491}, "sites": [["La", "4c", 0, 0.0634, 0.25], ["La", "4c", 0, 0.8474, 0.25], ["Pt", "4c", 0, 0.2257, 0.25], ["Pt", "8f", 0, 0.4334, 0.0538], ["Zn", "8f", 0, 0.3046, 0.5561]], "relaxed_in": "r²SCAN", "starting_structure": "a calculated one from the Alexandria database"}, "values": {"sites": {"La1": {"Vzz_1e21_V_per_m2": 4.79, "asymmetry": 0.47, "isotope": "139La", "quadrupole_coupling_size_MHz": 23.9, "highest_NQR_line_MHz": 5.0}, "La2": {"Vzz_1e21_V_per_m2": -7.93, "asymmetry": 0.54, "isotope": "139La", "quadrupole_coupling_size_MHz": 39.5, "highest_NQR_line_MHz": 8.21}, "Pt1": {"Vzz_1e21_V_per_m2": 29.9, "asymmetry": 0.39, "Vzz_axis": "along b"}, "Pt2": {"Vzz_1e21_V_per_m2": 28.9, "asymmetry": 0.97}, "Zn": {"Vzz_1e21_V_per_m2": -2.11, "asymmetry": 0.18, "isotope": "67Zn", "quadrupole_coupling_size_MHz": 6.23, "highest_NQR_line_MHz": 1.86}}}, "ground_state": {"method": "r²SCAN", "program": "dft", "energy_above_hull_meV_per_atom": 0, "magnetic_order": "none"}, "notes_on_the_results": {"notes": ["By Löwdin's projections in the DFT code, Pt1's d orbitals hold 9.26 electrons, and dxy + dx²−y² − (dxz + dyz)/2 − dz² is +0.02, with z along the axis of Vzz; Pt2's d orbitals hold 9.10 electrons, and dxy + dx²−y² − (dxz + dyz)/2 − dz² is −0.01, with z along the axis of Vzz. These counts move charge from anions to cations, so they compare only between sites with like neighbours, and to about 0.03 electron. A positive imbalance makes Vzz more positive, but uneven p orbitals, which aren't counted, often outweigh it.", "The gradient at Pt1 and Pt2 is what is left of large parts that cancel.", "At La1, La2 and Zn, a coarser mesh of k-points may change the gradient by up to a quarter, or by 0.04 × 10²¹ V/m² where it is small.", "We haven't compared a gradient at Pt1 and Pt2 with measurement, so the known error doesn't cover it.", "Where the asymmetry is near 1, Vzz's sign and axis say little."]}, "run_times": {"this_property": ["r²SCAN single point with electric field gradients (14 atoms, 756 k-points): 2.4 min on 4 vCPUs (Intel Xeon).", "r²SCAN single point with electric field gradients on a coarser k-mesh as a check (14 atoms, 320 k-points): 2.5 min on 4 vCPUs (Intel Xeon).", "r²SCAN single point (14 atoms, 320 k-points): 23 s on 16 vCPUs (AMD EPYC).", "Together these used 26 vCPU-minutes."]}}